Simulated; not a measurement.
{"formula": "Bi2NiUO8", "space_group": "Cmmm", "property": "relaxed structure and formation energy", "method": {"name": "r²SCAN+U (U = 2.4 eV on Ni and 1 eV on uranium)", "program": "dft", "known_error": "On oxides and halides of Ce and uranium in our tests, it missed measured formation enthalpies by 0.04 eV per atom on average."}, "notes": ["A learned potential took the relaxation's first steps, and DFT finished it. No distortion of lower symmetry was looked for, except any that an order of spins or orbitals brings, so the crystal may be unstable against one.", "The values with spin–orbit coupling rest on a further run, with no atom moved and the spins started along c. All the others leave it out. Without spin–orbit coupling, the formation energy of a compound of Pb or Bi is probably too low.", "The hull is built from a list of measured and predicted phases of these elements, in the same method. Most of those were relaxed by a learned potential and then loosely by DFT, which in a few left the potential's cell as it was.", "The energies of the metals with a U, and of O₂, F₂ and Cl₂, each have a shift that is fitted to measured formation enthalpies.", "The states at the Fermi level are averaged over about 0.1 eV.", "A label such as O1 counts that element's sites, in the structure's order.", "Our list of phases has no other structure of this formula, so none was compared.", "Uranium has no stable isotope, so this crystal is radioactive.", "The formation energy isn't corrected for spin–orbit coupling.", "r²SCAN+U can choose the wrong magnetic order, or give one to a crystal that really has none."], "caution": "Some of these results are doubtful; see the notes after them.", "values": {"formation_energy_eV_per_atom": -1.772, "energy_above_hull_meV_per_atom": 113, "band_gap_eV": 0.0, "states_at_fermi_level_per_eV_per_atom": 0.15, "unenhanced_sommerfeld_coefficient_mJ_per_K2_per_mol_of_atoms": 0.36, "density_g_per_cm3": 8.32, "volume_Å3_per_atom": 14.02, "magnetic_order": "antiferromagnetic", "kind_of_order_is_decided_in_this_method": false, "net_moment_μB_per_formula_unit": 0.0, "band_gap_with_spin_orbit_eV": 0.0, "states_at_fermi_level_with_spin_orbit_per_eV_per_atom": 0.15, "dimensions_of_bonding": 3, "is_polar": false, "nearest_neighbours_Å": {"Ni–O": 2.03, "U–O": 2.06, "Bi–O": 2.18}, "neighbours": {"Bi": "6 O (2 at 2.18, 2 at 2.24 and 2 at 2.25 Å) [BiO₆ octahedron, angles 75 to 101°]", "Ni": "6 O (2 at 2.03 and 4 at 2.21 Å) [NiO₆ octahedron, angles 72 to 108°]", "U": "6 O (4 at 2.06 and 2 at 2.14 Å) [UO₆ octahedron, angles 78 to 102°]", "O1": "1 Ni at 2.03 Å and 2 Bi at 2.18 Å", "O2": "1 U at 2.14 Å and 2 Bi at 2.24 Å", "O3": "1 U at 2.06 Å, 1 Ni at 2.21 Å and 1 Bi at 2.25 Å"}, "shortest_distances_of_other_pairs_Å": {"Bi–Bi": 3.22, "Ni–U": 3.39, "Bi–Ni": 3.85, "Bi–U": 3.92}, "lowest_mixture_of_other_formulas": [{"formula": "Bi2UO6", "space_group": "Pca2_1", "share_of_atoms": 0.75, "formation_energy_eV_per_atom": -2.235, "structure_is_by_analogy": true}, {"formula": "Ni7O8", "space_group": "Fm-3m", "share_of_atoms": 0.179, "formation_energy_eV_per_atom": -1.166, "structure_is_from": "our own calculations"}, {"formula": "O2", "share_of_atoms": 0.071}], "energy_above_that_mixture_meV_per_atom": 113}, "structure": {"cell": {"a": 6.991, "b": 7.092, "c": 6.787}, "sites": [["Bi", "4k", 0, 0, 0.2374], ["Ni", "2b", 0.5, 0, 0], ["U", "2c", 0.5, 0, 0.5], ["O", "4g", 0.2093, 0, 0], ["O", "4h", 0.1939, 0, 0.5], ["O", "8n", 0, 0.3168, 0.2637]], "relaxed_in": "r²SCAN+U (U = 2.4 eV on Ni and 1 eV on uranium)", "before_relaxation": {"source": "a calculated one from the Alexandria database", "space_group": "Cmmm", "cell": {"a": 7.093, "b": 7.179, "c": 6.832}, "sites": [["Bi", "4k", 0, 0, 0.2384], ["Ni", "2b", 0.5, 0, 0], ["U", "2c", 0.5, 0, 0.5], ["O", "4g", 0.2095, 0, 0], ["O", "4h", 0.1977, 0, 0.5], ["O", "8n", 0, 0.3179, 0.2648]]}}, "notes_on_the_results": {"notes": ["Through its 6 O, Bi shares edges with 2 Bi, and corners with 4 Ni and 4 U. Through its 6 O, Ni shares edges with 2 U, and corners with 8 Bi. Through its 6 O, U shares edges with 2 Ni, and corners with 8 Bi.", "The formation energy is relative to rhombohedral Bi, Ni's fitted energy, uranium's fitted energy and O₂'s fitted energy.", "The magnetic order is undecided, since the lowest states are too close to rank with confidence.", "Occupations of the d and f shells' natural orbitals, out of 1 for each spin, with U = 2.4 eV on Ni and 1 eV on uranium: Ni, majority 1.00 × 3, 0.99 × 2 and minority 1.00, 0.99 × 2, 0.14, 0.11; U, majority 0.32, 0.29, 0.26, 0.16, 0.12 × 2, 0.01 and minority 0.33, 0.27, 0.25, 0.16, 0.11 × 2, 0.01.", "The electrons with a U may settle in several states, and this is the lowest that a search found in this cell.", "It has no gap, as the valence and conduction bands overlap, by at least 0.29 eV.", "With spin–orbit coupling it has no gap, as the valence and conduction bands overlap by at least 0.28 eV. Without it there is none, as they overlap by at least 0.29 eV. The two overlaps come from different k-points, so a change in them needn't all be the coupling's.", "The crystal comes out as a metal with its U, which suits insulators: a U favours moments, and an order of charges or orbitals that would open a gap can be missed."]}, "run_times": {"relaxation_and_ground_state": ["The learned potential PET-OMat, first guess at the structure, which DFT may not use (12 atoms): 7 s on 4 vCPUs (AMD EPYC).", "r²SCAN+U single point, 8 runs: from 22 s (24 atoms, 3×3×3 k-mesh, spin-polarised, light settings) to 49 s (12 atoms, 128 k-points, spin-polarised, light settings) on 4 vCPUs (Intel Xeon), summing to 4.7 min.", "r²SCAN+U single point, 7 runs (spin-polarised): from 14 s (24 atoms, 54 k-points, light settings) to 76 s (24 atoms, 250 k-points) on 16 vCPUs, summing to 4.2 min.", "r²SCAN+U search for the lowest filling of the orbitals, 2 runs (spin-polarised, light settings): 18 s (24 atoms, 8 k-points) and 71 s (12 atoms, 3×3×3 k-mesh) on 4 vCPUs (Intel Xeon).", "r²SCAN+U relaxation (12 atoms, 216 k-points, spin-polarised, 6 steps): 71 s on 16 vCPUs (AMD EPYC).", "r²SCAN+U single point with band energies, 2 runs (24 atoms, 250 k-points, spin-polarised): 80 s (bands at 14 k-points) and 97 s (bands at 143 k-points) on 16 vCPUs (Intel Xeon).", "r²SCAN+U single point with density of states (24 atoms, 54 k-points, 432-point k-mesh for the density of states, spin-polarised): 52 s on 16 vCPUs (Intel Xeon).", "r²SCAN+U+SOC single point with density of states (24 atoms, 54 k-points, 432-point k-mesh for the density of states): 16 min on 16 vCPUs (Intel Xeon).", "r²SCAN+U+SOC single point with band energies (24 atoms, 54 k-points, bands at 13 k-points): 6.1 min on 16 vCPUs (Intel Xeon).", "Together these used 8.8 vCPU-hours."]}}